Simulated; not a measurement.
{"series": "Knocking Cl, kicked with any ligands of its own, off bare Ge(100), with buckled dimers (p(2×2)), along the normal, after a modification (4 in the cell, or 3.1 per nm²)", "what_changes": "the modifier, and with it the site", "about": "These values are gathered from the members' own records, and the series may have further members that aren't given here. A pair of members is compared in the methods that have both. The methods disagree on it if two put it in opposite orders, each by more than any stated margin, and it's otherwise too close to tell if one is within that margin. Signs are counted likewise. A percentage is null where the mean size is within the margin. Agreement between methods doesn't show that they're right.", "quantities": [{"quantity": "the least kick that takes it off, in eV", "methods_and_checks": ["Molecular dynamics in r²SCAN in VASP, on few k-points, with each threshold found to within 3%. Where surfaces are compared, each has one site, chosen for its few bonds to the host, and beside a foreign atom if any is. It needn't be the easiest site. A group's atoms all get the same velocity, and the threshold for a recoil of just one of them could be quite different. A sample was searched again in other functionals. Three thresholds in r²SCAN were checked against electron-beam damage. A threshold's largest part is the energy to free an atom, which was checked by 24 elements' cohesive energies, without zero-point or spin–orbit terms. In r²SCAN those are a mean of 0.36 eV (6%) off, and the differences between elements 0.51 eV (25%), of which 94% have the right sign. The three thresholds meet the marks that were set beforehand, but those differences miss theirs, of 20%, so a comparison between elemental solids is rough."], "members": [{"member": "added Cl: Cl from atom 74, with 1 bond to Ge", "r²SCAN": 3.95}, {"member": "added HCl: Cl from atom 53, with 1 bond to Ge", "r²SCAN": 3.96}]}, {"quantity": "the frozen removal energy, in eV", "methods_and_checks": ["In VASP, on few k-points. The energy to take the kicked atoms far away with every atom frozen, theirs and the slab's, as single points on the r²SCAN structure. The slab and the free atoms are each neutral, and each the lowest that a few starting spins led to. The other methods start from r²SCAN's electronic states, and only rVV10 has long-range dispersion. Nothing relaxes, so it's more than a desorption energy. It can't be measured."], "members": [{"member": "added Cl: Cl from atom 74, with 1 bond to Ge", "r²SCAN": 3.57, "r²SCAN+rVV10": 3.67, "PBEsol": 3.82, "RPBE": 3.33, "HSE06": 3.58}, {"member": "added HCl: Cl from atom 53, with 1 bond to Ge", "r²SCAN": 3.63, "r²SCAN+rVV10": 3.72, "PBEsol": 3.88, "RPBE": 3.4, "HSE06": 3.63}], "agreement": {"margin": 0.1, "all methods": {"on_each_member's_sign": {"agree": 2, "disagree": 0}, "on_each_pair's_order": {"agree": 0, "disagree": 0, "too_close_to_tell": 1}}, "r²SCAN+rVV10 against r²SCAN": {"on_each_member's_sign": {"agree": 2, "disagree": 0}, "on_each_pair's_order": {"agree": 0, "disagree": 0, "too_close_to_tell": 1}, "mean_difference": 0.095, "mean_absolute_difference_as_percent_of_the_mean_size": 2.6, "mean_absolute_difference_in_changes_between_members_as_percent_of_their_mean_size": null}, "PBEsol against r²SCAN": {"on_each_member's_sign": {"agree": 2, "disagree": 0}, "on_each_pair's_order": {"agree": 0, "disagree": 0, "too_close_to_tell": 1}, "mean_difference": 0.25, "mean_absolute_difference_as_percent_of_the_mean_size": 6.9, "mean_absolute_difference_in_changes_between_members_as_percent_of_their_mean_size": null}, "RPBE against r²SCAN": {"on_each_member's_sign": {"agree": 2, "disagree": 0}, "on_each_pair's_order": {"agree": 0, "disagree": 0, "too_close_to_tell": 1}, "mean_difference": -0.235, "mean_absolute_difference_as_percent_of_the_mean_size": 6.5, "mean_absolute_difference_in_changes_between_members_as_percent_of_their_mean_size": null}, "HSE06 against r²SCAN": {"on_each_member's_sign": {"agree": 2, "disagree": 0}, "on_each_pair's_order": {"agree": 0, "disagree": 0, "too_close_to_tell": 1}, "mean_difference": 0.005, "mean_absolute_difference_as_percent_of_the_mean_size": 0.1, "mean_absolute_difference_in_changes_between_members_as_percent_of_their_mean_size": null}}}]}